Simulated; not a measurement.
{"formula": "BaSr4Au2O8", "space_group": "I4/mmm", "property": "point defect", "of": {"defect": "Sr on Ba's site"}, "method": {"name": "r²SCAN supercell at one k-point, searched from several starting structures in PBEsol, corrected for its size, and set against HSE06's band edges", "program": "VASP 6.6.1, with our DFT code for the band edges and the permittivity, and pydefect 0.10.1 for the correction"}, "notes": ["Charges from +2 to −2 were calculated, in a supercell of 60 atoms whose images lie 10.7 Å apart. There, at one mean-value k-point, away from Γ, VASP relaxed 14 defect structures with PBEsol, and then, with r²SCAN, the best at each charge that the defect held. A relaxation stops, often at its first step in the second functional, once it is predicted to gain under 4 meV more in the first or 8 meV in the second, and that gain is counted. One that runs out of steps may have up to 50 meV left. The size correction (after Kumagai and Oba) uses a static permittivity of 12.4 to 13.4 by axis.", "O₂ is taken as no richer than at 1000 K and 1 bar, and all else is at 0 K.", "An electron that might trap itself beside it wasn't sought. Only the nearest neighbours are listed, so longer bonds may be left out. HSE06 often makes so wide a gap too narrow, by a few tenths of an eV or, in the widest, by over 2 eV, so levels may lie further from one edge or both than is given, and one just inside the true gap may be missed. The edges' error also passes into the formation energies of charged states, and of those with a shallow or localised carrier.", "The remaining notes are on the crystal's structure and ground state.", "In our tests on compounds of Rh, Ir, Pd, Pt or Au with oxygen or a halogen, the gap in r²SCAN was typically 30 to 50% narrower than HSE06's, which may itself be too wide."], "caution": "Some of these results are doubtful; see the notes after them.", "structure": {"cell": {"a": 8.434, "c": 6.584}, "sites": [["Ba", "2a", 0, 0, 0], ["Sr", "8h", 0.2784, 0.2784, 0], ["Au", "4d", 0, 0.5, 0.25], ["O", "16n", 0, 0.2603, 0.2432]], "relaxed_in": "r²SCAN", "starting_structure": "a calculated one, made by putting other elements into a structure from the Materials Project or the Crystallography Open Database and relaxing it with the learned potential PET-OMat"}, "values": {"host_band_gap_eV": 3.02, "stable_charges": [0], "transition_levels": [], "formation_energy_with_fermi_level_at_valence_band_top_eV": {"0": -0.11}, "formation_energy_with_fermi_level_in_mid_gap_eV": -0.11, "growth_for_these_energies": {"favours_the_defect": "most", "chemical_potentials_from_elements_at_0_K_eV": {"Sr": -4.85, "Ba": -4.66}, "in_equilibrium_with": ["elemental Au", "O₂ gas at 1000 K and 1 bar", "solid SrO from the Materials Project"]}, "opposite_growth": {"chemical_potentials_from_elements_at_0_K_eV": {"Sr": -4.85, "Ba": -4.64}, "in_equilibrium_with": ["O₂ gas at 1000 K and 1 bar", "solid SrO from the Materials Project", "solid Ba₂AuO₃ (structure by analogy)"], "adds_to_formation_energy_eV": 0.02}}, "ground_state": {"method": "r²SCAN", "program": "our DFT code", "energy_above_hull_meV_per_atom": 0, "magnetic_order": "none"}, "notes_on_the_results": {"notes": ["Its formation energy is below zero at every Fermi level, so either the crystal takes up this defect in bulk, or a competing phase that would limit it isn't listed.", "Aligned by the mean electrostatic potential, HSE06's valence-band top lies 0.87 eV below r²SCAN's, and its conduction-band bottom 0.40 eV above r²SCAN's, whose gap is 1.74 eV with the supercell's settings. These values leave out spin–orbit coupling, which narrows the ground state's gap by 0.04 eV. Unless it is said below, a deep level stays put while those edges move, so its depth changes by that edge's shift.", "At a charge of 0, it has 8 O at 2.67 Å, where Ba had 8 O at 2.72 Å. At a charge of +1 the defect has the localised hole. 30% of its orbital is on one O, with 27% on one Au and 24% on another O nearby. The first O's bond to Au, of 2.04 Å, shortens by 0.09 Å, and its 5 bonds to Sr, of 2.55 to 2.81 Å, lengthen by between 0.02 and 0.16 Å.", "The following capture's numbers are only for information, and aren't settled, since the energy of one of its two charges isn't. At a charge of +1 the defect can capture an electron from the conduction-band bottom, which frees 2.73 eV. The atoms then move, by 2.3 amu^½ Å in mass-weighted distance, and give 0.68 eV to phonons, so the emission peaks at 2.05 eV. Of that relaxation, 0.29 eV is the correction for the cell's size, mostly for the ions' polarisation beyond it. The motion and its forces are only those within the cell. By the forces that set off that motion, the phonons' mean energy is 55 meV, and so the Huang–Rhys factor is 12. That makes the band 0.46 eV wide at half its height in the cold, and 0.52 eV at 300 K. The two states' parabolas cross 1.5 eV up, which is the classical barrier to capture without light. Any error in HSE06's gap passes into these energies.", "A hole traps itself beside it by 0.29 eV, and in the perfect crystal by perhaps 0.27 eV, so the defect hardly binds it, and the energy and levels at a charge of +1 aren't counted.", "These numbers aren't settled, and are only for information. With the Fermi level at the valence-band top, the formation energy came out at −0.40 eV at a charge of +1. A localised carrier's energy is from an orbital of the distorted cell without it, and moves with its band edge from r²SCAN to HSE06. Counted from the valence-band top, the runs put the level (+1/0) at 0.29 eV."], "on_the_method": {"known_error": "This sort of defect wasn't checked systematically, but donors' levels deeper than 0.1 eV were 0.4 eV from measured ones on average, and anion vacancies' 0.6 eV; formation energies were 0.5 eV off for Schottky and Frenkel pairs, nearly all in halides, and a like calculation of neutral oxygen vacancies was 0.8 eV off."}}, "run_times": {"this_property": ["Our DFT code, r²SCAN single point (15 atoms, 45 k-points): 9 s on 4 vCPUs (Intel Xeon).", "Our DFT code, HSE06 single point with band energies (15 atoms, 45 k-points, bands at 1 k-point): 44 s on 16 vCPUs (AMD EPYC).", "Our DFT code, r²SCAN single point with band energies (15 atoms, 5×5×5 k-mesh, bands at 4 k-points): 12 s on 4 vCPUs (Intel Xeon).", "Our DFT code, r²SCAN DFPT Γ-point phonons, permittivity and Born charges with their ground state (15 atoms, 4×4×4 k-mesh, further k-points of its own for the field's response): 43 s on 16 vCPUs (AMD EPYC).", "pydefect, finite-size charge corrections, 14 runs: 2 to 3 s each on 4 vCPUs (AMD EPYC), summing to 39 s.", "Its runs, timed or not, include those on the perfect crystal, and any on an element, but not those behind its hull of competing phases."]}}